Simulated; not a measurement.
{"formula": "IrSI", "space_group": "Pmmn", "property": "Mössbauer parameters", "of": {"nucleus": "193Ir"}, "method": {"name": "r²SCAN+rVV10", "program": "dft", "known_error": "These runs use's own PAW data, which differ from the ground state's."}, "notes": ["Spin–orbit coupling is left out, which can move the gradients at and beside Ir and I. In our tests it moved some heavy elements' by next to nothing, and Bi's in Bi₂Se₃ by over half.", "The remaining notes are on the crystal's structure and ground state.", "The ground state's two gaps alone don't show whether spin–orbit coupling has inverted the bands."], "caution": "The crystal's structure or ground state is in some doubt; see the notes after the results.", "structure": {"origin_choice": 2, "cell": {"a": 3.711, "b": 4.594, "c": 8.751}, "sites": [["Ir", "2a", 0.25, 0.25, 0.1161], ["S", "2b", 0.25, 0.75, 0.0535], ["I", "2b", 0.25, 0.75, 0.662]], "relaxed_in": "r²SCAN+rVV10", "starting_structure": "a calculated one from the Alexandria database"}, "values": {"sites": {"Ir": {"isomer_shift_mm_per_s": -0.63, "quadrupole_splitting_mm_per_s": 0.82, "Vzz_1e21_V_per_m2": 5.16, "asymmetry": 0.45, "Vzz_axis": "along c"}}}, "ground_state": {"method": "r²SCAN+rVV10", "program": "dft", "energy_above_hull_meV_per_atom": 73, "magnetic_order": "none"}, "notes_on_the_results": {"notes": ["The parameters are for atoms at rest. Velocities are for the γ ray of 73 keV. The splitting has the sign of eQVzz, for the ground level's tabulated quadrupole moment Q of +751 mb (Stone, IAEA, INDC(NDS)-0833, 2021).", "By Löwdin's projections in the DFT code, Ir's d orbitals hold 7.89 electrons, and dxy + dx²−y² − (dxz + dyz)/2 − dz² is −0.03, with z along the axis of Vzz. These counts move charge from anions to cations, so they compare only between sites with like neighbours, and to about 0.03 electron. A positive imbalance makes Vzz more positive, but uneven p orbitals, which aren't counted, often outweigh it.", "The isomer shift is against Ir metal, from the density at the nucleus by a straight line that is fitted to the measured shifts of 7 sites. So few sites make the known error itself unsure, and five of them are complex ions, which we calculated in salts of our own choice.", "The remaining notes are on the crystal's structure and ground state.", "In r²SCAN+rVV10, a gap as narrow as this crystal's is often half the real one, or less."]}, "run_times": {"this_property": ["r²SCAN+rVV10 single point with electric field gradients (6 atoms, 252 k-points): 19 s on 4 vCPUs (Intel Xeon).", "r²SCAN+rVV10 single point (6 atoms, 252 k-points): 15 s on 4 vCPUs (Intel Xeon).", "Together these used 2.3 vCPU-minutes."]}}